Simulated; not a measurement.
{"formula": "Y2ScPt4Ga3", "space_group": "P-4m2", "property": "electric field gradients and quadrupole couplings", "method": {"name": "r²SCAN", "program": "dft", "known_error": "These runs use's own PAW data, which differ from the ground state's."}, "notes": ["The gradients are for atoms at rest. Vzz is the tensor's principal value of largest size. A coupling is the size of eQVzz/h, for the isotope's tabulated quadrupole moment Q (Stone, IAEA, INDC(NDS)-0833, 2021). A site's number counts its element's sites in the structure's order.", "Spin–orbit coupling is left out, which can move the gradients at and beside Pt. In our tests it moved some heavy elements' by next to nothing, and Bi's in Bi₂Se₃ by over half."], "caution": "Some of these results are doubtful; see the notes after them.", "structure": {"cell": {"a": 4.08, "c": 11.342}, "sites": [["Y", "2g", 0, 0.5, 0.2643], ["Sc", "1a", 0, 0, 0], ["Pt", "1c", 0.5, 0.5, 0.5], ["Pt", "1d", 0, 0, 0.5], ["Pt", "2g", 0, 0.5, 0.848], ["Ga", "1b", 0.5, 0.5, 0], ["Ga", "2g", 0, 0.5, 0.6306]], "relaxed_in": "r²SCAN", "starting_structure": "a calculated one from the Alexandria database"}, "values": {"sites": {"Y": {"Vzz_1e21_V_per_m2": 3.73, "asymmetry": 0.07}, "Sc": {"Vzz_1e21_V_per_m2": 0.72, "asymmetry": 0.0, "isotope": "45Sc", "quadrupole_coupling_size_MHz": 3.85, "highest_NQR_line_MHz": 0.826}, "Pt1": {"Vzz_1e21_V_per_m2": 3.7, "asymmetry": 0.0, "Vzz_axis": "along c"}, "Pt2": {"Vzz_1e21_V_per_m2": 3.79, "asymmetry": 0.0, "Vzz_axis": "along c"}, "Pt3": {"Vzz_1e21_V_per_m2": 32.1, "asymmetry": 0.31, "Vzz_axis": "at right angles to c"}, "Ga1": {"Vzz_1e21_V_per_m2": 1.41, "asymmetry": 0.0, "isotope": "69Ga", "quadrupole_coupling_size_MHz": 5.82, "highest_NQR_line_MHz": 2.91}, "Ga2": {"Vzz_1e21_V_per_m2": -5.14, "asymmetry": 0.23, "isotope": "69Ga", "quadrupole_coupling_size_MHz": 21.3, "highest_NQR_line_MHz": 10.7}}}, "ground_state": {"method": "r²SCAN", "program": "dft", "energy_above_hull_meV_per_atom": 75, "magnetic_order": "none"}, "notes_on_the_results": {"notes": ["At Pt2, a coarser mesh of k-points changes the gradient by 12%.", "By Löwdin's projections in the DFT code, Pt1's d orbitals hold 8.97 electrons, and dxy + dx²−y² − (dxz + dyz)/2 − dz² is −0.07, with z along the axis of Vzz; Pt2's d orbitals hold 8.96 electrons, and dxy + dx²−y² − (dxz + dyz)/2 − dz² is −0.05, with z along the axis of Vzz; Pt3's d orbitals hold 8.99 electrons, and dxy + dx²−y² − (dxz + dyz)/2 − dz² is −0.03, with z along the axis of Vzz. These counts move charge from anions to cations, so they compare only between sites with like neighbours, and to about 0.03 electron. A positive imbalance makes Vzz more positive, but uneven p orbitals, which aren't counted, often outweigh it.", "The gradient at Pt1, Pt2 and Pt3 is what is left of large parts that cancel.", "At Y, Sc, Ga1 and Ga2, a coarser mesh of k-points may change the gradient by up to a quarter, or by 0.04 × 10²¹ V/m² where it is small.", "We haven't compared a gradient at Pt1, Pt2 and Pt3 with measurement, so the known error doesn't cover it."]}, "run_times": {"this_property": ["r²SCAN single point with electric field gradients (10 atoms, 1,960 k-points): 2.1 min on 4 vCPUs (Intel Xeon).", "r²SCAN single point with electric field gradients on a coarser k-mesh as a check (10 atoms, 968 k-points): 93 s on 4 vCPUs (Intel Xeon).", "r²SCAN single point (10 atoms, 432 k-points): 28 s on 4 vCPUs (AMD EPYC).", "Together these used 17 vCPU-minutes."]}}